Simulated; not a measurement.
{"material": "amorphous Hf₀.₉La₀.₁O₁.₉₅ on GaAs", "family": "amorphous insulators on silicon, germanium and other cubic channels", "design": {"channel": "GaAs", "host": "Hf", "guest": "La", "share": 0.1, "nitrogen": 0}, "what": "one periodic stack of amorphous Hf₀.₉La₀.₁O₁.₉₅ and GaAs(001), with two interfaces", "formula": "Ga48Hf38La4As40O94", "method": "A stack is periodic, with two abrupt interfaces on GaAs(001), and has no native oxide, interlayer, hydrogen or fixed charge. Both of the channel's faces end in Ga. The insulator has just enough extra anions to take the electrons of the faces' cut bonds. The insulator was melted and quenched between the faces by the learned potential PET-MAD, with every mass set to 25 u, under restraints that keep the channel whole, its back bonds free of anions, the anions apart and the film unpolarised. Then r²SCAN relaxed it for up to about eight steps at one k-point, with the channel's inner planes held, and lined up the two sides by the potentials at their atoms. The insulator's edges are medians over 6 cells of the glass alone, which PET-MAD quenched and r²SCAN relaxed. They are from PBE0 with 1/ε∞ of exact exchange, in one snapshot of PET-MAD's zero-point and 300 K vibrations. The channel's edges are HSE06's at r²SCAN's lattice, with the valence edge raised as spin–orbit coupling raises r²SCAN's. The code is our DFT code, but for the channel's lattice and spin–orbit shift and the glass's ε∞, which are VASP's.", "check_against_measurements": {"summary": "This method failed its check, against internal photoemission from one group on 12 channels and photoemission from seven groups on silicon. Between channels, a change in the insulator's conduction edge over the channel's valence edge was 0.68 eV off (root mean square), where 0.5 was allowed and predicting no change gives 0.70. A change of insulator was 0.69 eV off for electrons, against 0.64, and 0.87 for holes, against 0.92. Without silica, both were about twice as far off as predicting no change. Against internal photoemission, the conduction edges of insulators other than silica lay 0.5 eV too low on silicon, on average, and 0.5 eV too high on germanium. Barriers for holes were 0.7 eV too high on average, and Al₂O₃'s and HfO₂'s on silicon 0.9 to 2.3 eV too high. Nine of the alloy channels weren't compared, SiGe among them. The channel's gap, which the barrier for electrons subtracts, is unchecked, as are the density, the permittivity and the bonds.", "properties": {}}, "caveats": ["The potential feels no long-range field, and it sets where the ions near the interface end up, and so the interface's dipole. Melting eight pairs again in r²SCAN moved their mean barriers by up to 0.7 eV, and the standard errors leave that out.", "A stack has a gap if r²SCAN gives it over 0.3 eV at its one k-point. The others are averaged in, and the mean is unsound if they are the majority.", "By our own rule, a cell is partly crystallised if its cations' strongest Bragg peak is over half a perfect crystal's. Glassy ones have 0.15 to 0.4 of it, and some lie between.", "The hybrid's gaps of these glasses can miss those of real films by about 2 eV either way. Silica's is 9.9 eV against a measured 8.9 (Afanas'ev and Stesmans, 2000)."], "this_stack": {"electron_barrier_ev": 1.889, "hole_barrier_ev": 2.956, "r2scan_gap_at_one_k_point_ev": 1.58}, "mean_of_all_stacks": {"electron_barrier_ev": 1.984, "hole_barrier_ev": 2.861, "percent_with_a_gap": 100.0}, "partly_crystallised": false, "strongest_bragg_peak_of_the_cations": 0.243, "mean_atom_of_the_channel_faces": {"bonds_to_insulator_anions": 2.0, "bonds_to_insulator_cations": 0.125, "bonds_along_the_face": 0.0, "share_with_under_four_bonds": 0.125}, "largest_force_left_ev_angstrom": 0.122, "quench_ps": 13.8, "structure_from_learned_potential": {"lattice_angstrom": [[11.336, 0.0, 0.0], [0.0, 11.336, 0.0], [0.0, 0.0, 30.606]], "sites_fractional": [["Ga", 0.9922, 0.0247, 0.4739], ["Ga", 0.2001, 0.2077, 0.4561], ["Ga", 0.9797, 0.5069, 0.4471], ["Ga", 0.2708, 0.7769, 0.4654], ["Ga", 0.4916, 0.9857, 0.4704], ["Ga", 0.7807, 0.2833, 0.4632], ["Ga", 0.516, 0.5032, 0.4636], ["Ga", 0.7343, 0.7373, 0.4814], ["As", 0.1249, 0.3763, 0.4148], ["As", 0.3754, 0.1225, 0.4217], ["As", 0.1317, 0.8928, 0.4196], ["As", 0.374, 0.6231, 0.4203], ["As", 0.6364, 0.3822, 0.4154], ["As", 0.8766, 0.1299, 0.4182], ["As", 0.6321, 0.8773, 0.4219], ["As", 0.8572, 0.6495, 0.414], ["Ga", 0.9988, 0.2482, 0.3694], ["Ga", 0.2535, 0.9997, 0.3702], ["Ga", 0.0085, 0.7619, 0.3729], ["Ga", 0.2548, 0.5039, 0.3704], ["Ga", 0.5032, 0.2534, 0.3726], ["Ga", 0.7492, 0.0009, 0.3722], ["Ga", 0.5026, 0.7522, 0.3737], ["Ga", 0.7531, 0.5071, 0.3685], ["As", 0.125, 0.125, 0.3241], ["As", 0.375, 0.375, 0.3241], ["As", 0.125, 0.625, 0.3241], ["As", 0.375, 0.875, 0.3241], ["As", 0.625, 0.125, 0.3241], ["As", 0.875, 0.375, 0.3241], ["As", 0.625, 0.625, 0.3241], ["As", 0.875, 0.875, 0.3241], ["Ga", 0.0, 0.0, 0.2778], ["Ga", 0.25, 0.25, 0.2778], ["Ga", 0.0, 0.5, 0.2778], ["Ga", 0.25, 0.75, 0.2778], ["Ga", 0.5, 0.0, 0.2778], ["Ga", 0.75, 0.25, 0.2778], ["Ga", 0.5, 0.5, 0.2778], ["Ga", 0.75, 0.75, 0.2778], ["As", 0.125, 0.375, 0.2315], ["As", 0.375, 0.125, 0.2315], ["As", 0.125, 0.875, 0.2315], ["As", 0.375, 0.625, 0.2315], ["As", 0.625, 0.375, 0.2315], ["As", 0.875, 0.125, 0.2315], ["As", 0.625, 0.875, 0.2315], ["As", 0.875, 0.625, 0.2315], ["Ga", 0.0, 0.25, 0.1852], ["Ga", 0.25, 0.0, 0.1852], ["Ga", 0.0, 0.75, 0.1852], ["Ga", 0.25, 0.5, 0.1852], ["Ga", 0.5, 0.25, 0.1852], ["Ga", 0.75, 0.0, 0.1852], ["Ga", 0.5, 0.75, 0.1852], ["Ga", 0.75, 0.5, 0.1852], ["As", 0.125, 0.125, 0.1389], ["As", 0.375, 0.375, 0.1389], ["As", 0.125, 0.625, 0.1389], ["As", 0.375, 0.875, 0.1389], ["As", 0.625, 0.125, 0.1389], ["As", 0.875, 0.375, 0.1389], ["As", 0.625, 0.625, 0.1389], ["As", 0.875, 0.875, 0.1389], ["Ga", 0.0043, 0.0003, 0.0913], ["Ga", 0.2526, 0.2486, 0.091], ["Ga", 0.0008, 0.4952, 0.0925], ["Ga", 0.2534, 0.7431, 0.0914], ["Ga", 0.5037, 0.9996, 0.0941], ["Ga", 0.7509, 0.2475, 0.0889], ["Ga", 0.5012, 0.4905, 0.0895], ["Ga", 0.7579, 0.7417, 0.0946], ["As", 0.1227, 0.3719, 0.0453], ["As", 0.3815, 0.1172, 0.0465], ["As", 0.1266, 0.8675, 0.0444], ["As", 0.3649, 0.6067, 0.0429], ["As", 0.6277, 0.3694, 0.0375], ["As", 0.8831, 0.1209, 0.0402], ["As", 0.6322, 0.8687, 0.0502], ["As", 0.873, 0.6165, 0.0468], ["Ga", 0.0158, 0.2478, 0.9934], ["Ga", 0.2842, 0.9594, 0.0042], ["Ga", 0.998, 0.7403, 0.0004], ["Ga", 0.2058, 0.5151, 0.9932], ["Ga", 0.5005, 0.2338, 0.9941], ["Ga", 0.8012, 0.94, 0.0096], ["Ga", 0.5116, 0.728, 0.0092], ["Ga", 0.7303, 0.528, 0.994], ["O", 0.093, 0.9068, 0.9265], ["O", 0.9446, 0.344, 0.9539], ["O", 0.0607, 0.6428, 0.711], ["O", 0.2115, 0.9512, 0.8542], ["O", 0.4299, 0.2423, 0.5918], ["O", 0.4531, 0.369, 0.7973], ["O", 0.692, 0.2854, 0.8337], ["Hf", 0.7262, 0.0296, 0.536], ["O", 0.7176, 0.8104, 0.837], ["O", 0.6358, 0.4984, 0.654], ["O", 0.449, 0.9989, 0.7985], ["Hf", 0.7576, 0.2495, 0.772], ["Hf", 0.4989, 0.7301, 0.533], ["O", 0.4985, 0.3725, 0.7081], ["O", 0.4859, 0.3788, 0.5013], ["O", 0.9532, 0.8697, 0.4884], ["Hf", 0.2652, 0.2007, 0.6207], ["O", 0.187, 0.754, 0.5167], ["O", 0.5791, 0.1144, 0.9563], ["Hf", 0.3633, 0.3065, 0.7498], ["O", 0.0311, 0.041, 0.6063], ["Hf", 0.0045, 0.8869, 0.6317], ["Hf", 0.2459, 0.6787, 0.5765], ["O", 0.9001, 0.4417, 0.6742], ["O", 0.949, 0.9323, 0.8488], ["O", 0.8792, 0.4077, 0.4828], ["Hf", 0.021, 0.5724, 0.6449], ["O", 0.5961, 0.6381, 0.4877], ["Hf", 0.7476, 0.8317, 0.7045], ["Hf", 0.5206, 0.6534, 0.6327], ["O", 0.5157, 0.585, 0.7717], ["O", 0.059, 0.5715, 0.578], ["O", 0.144, 0.1718, 0.6835], ["O", 0.0652, 0.7591, 0.803], ["O", 0.1165, 0.4185, 0.6655], ["O", 0.6161, 0.6567, 0.5769], ["Hf", 0.5134, 0.3504, 0.6396], ["La", 0.3019, 0.5619, 0.8194], ["Hf", 0.0057, 0.2822, 0.6941], ["Hf", 0.12, 0.7905, 0.7422], ["Hf", 0.6065, 0.5104, 0.7205], ["O", 0.2151, 0.4434, 0.9392], ["O", 0.6094, 0.8531, 0.7508], ["O", 0.2653, 0.1736, 0.8733], ["O", 0.8969, 0.0785, 0.5251], ["Hf", 0.2831, 0.0619, 0.8128], ["O", 0.887, 0.8247, 0.749], ["Hf", 0.5587, 0.4066, 0.8512], ["Hf", 0.5495, 0.26, 0.5387], ["O", 0.1744, 0.4093, 0.8478], ["Hf", 0.5641, 0.9147, 0.8441], ["O", 0.3965, 0.2956, 0.9572], ["O", 0.8541, 0.1924, 0.715], ["O", 0.1975, 0.9692, 0.7631], ["O", 0.8302, 0.6273, 0.8075], ["O", 0.2756, 0.4577, 0.7396], ["Hf", 0.7822, 0.7142, 0.5972], ["La", 0.0565, 0.5301, 0.9028], ["Hf", 0.6516, 0.6664, 0.8036], ["O", 0.9365, 0.3878, 0.8572], ["O", 0.5763, 0.8466, 0.9082], ["O", 0.8034, 0.1752, 0.9077], ["O", 0.8915, 0.8422, 0.5777], ["O", 0.9458, 0.7167, 0.8795], ["O", 0.1055, 0.1344, 0.4945], ["Hf", 0.9857, 0.178, 0.5718], ["O", 0.4158, 0.5045, 0.6278], ["Hf", 0.1017, 0.8148, 0.8728], ["O", 0.3686, 0.6194, 0.532], ["O", 0.8393, 0.5419, 0.6005], ["O", 0.3115, 0.0138, 0.9471], ["Hf", 0.0088, 0.7593, 0.5308], ["O", 0.0916, 0.6286, 0.9729], ["Hf", 0.2779, 0.4874, 0.6752], ["O", 0.3953, 0.9036, 0.7122], ["O", 0.9009, 0.1804, 0.8034], ["Hf", 0.2467, 0.021, 0.6991], ["Hf", 0.6178, 0.1725, 0.8903], ["Hf", 0.1617, 0.067, 0.9127], ["O", 0.205, 0.6198, 0.6399], ["O", 0.7092, 0.215, 0.5116], ["O", 0.1946, 0.6667, 0.8732], ["O", 0.8607, 0.9451, 0.6684], ["O", 0.6238, 0.1541, 0.7574], ["O", 0.4823, 0.0361, 0.882], ["Hf", 0.7869, 0.3747, 0.6232], ["Hf", 0.8919, 0.7926, 0.8139], ["O", 0.4746, 0.2595, 0.8726], ["La", 0.7463, 0.7129, 0.9139], ["O", 0.4687, 0.6485, 0.6961], ["O", 0.3803, 0.1323, 0.7273], ["O", 0.671, 0.2586, 0.6565], ["O", 0.0289, 0.5882, 0.4967], ["Hf", 0.3229, 0.3312, 0.9017], ["O", 0.8922, 0.3405, 0.568], ["O", 0.9118, 0.7169, 0.6484], ["O", 0.0402, 0.1572, 0.8689], ["O", 0.8058, 0.5246, 0.9381], ["O", 0.7312, 0.0721, 0.5961], ["O", 0.1127, 0.7975, 0.5893], ["O", 0.5454, 0.0712, 0.5197], ["O", 0.8345, 0.6635, 0.5294], ["O", 0.4051, 0.7528, 0.5971], ["O", 0.222, 0.2209, 0.7877], ["Hf", 0.441, 0.7592, 0.7473], ["O", 0.7304, 0.4174, 0.7529], ["O", 0.4898, 0.7655, 0.816], ["O", 0.4169, 0.8527, 0.9876], ["O", 0.0114, 0.3493, 0.7574], ["O", 0.6319, 0.3601, 0.5839], ["O", 0.6957, 0.043, 0.849], ["O", 0.3003, 0.0417, 0.6375], ["O", 0.2741, 0.7175, 0.7585], ["Hf", 0.4836, 0.9682, 0.942], ["O", 0.3317, 0.3173, 0.6635], ["Hf", 0.922, 0.501, 0.5402], ["Hf", 0.0645, 0.289, 0.8211], ["Hf", 0.5257, 0.0239, 0.7359], ["O", 0.6263, 0.6504, 0.9765], ["O", 0.6407, 0.5677, 0.8557], ["O", 0.1143, 0.1517, 0.9646], ["Hf", 0.8768, 0.0879, 0.8567], ["La", 0.9116, 0.539, 0.7494], ["O", 0.6476, 0.3499, 0.9114], ["O", 0.4053, 0.4765, 0.8756], ["O", 0.719, 0.6532, 0.7316], ["O", 0.1434, 0.2474, 0.5787], ["O", 0.8678, 0.8277, 0.9743], ["O", 0.4102, 0.8518, 0.4928], ["O", 0.6515, 0.9957, 0.6893], ["Hf", 0.772, 0.1048, 0.6612], ["O", 0.6711, 0.759, 0.6491], ["Hf", 0.8259, 0.3563, 0.9079], ["O", 0.6753, 0.8527, 0.5251], ["O", 0.1224, 0.8895, 0.685], ["O", 0.9064, 0.2266, 0.6354]]}, "structure_after_r2scan": {"lattice_angstrom": [[11.336, 0.0, 0.0], [0.0, 11.336, 0.0], [0.0, 0.0, 30.606]], "sites_fractional": [["Ga", 0.9932, 0.0296, 0.4736], ["Ga", 0.2053, 0.2083, 0.4527], ["Ga", 0.9798, 0.5081, 0.4487], ["Ga", 0.2606, 0.782, 0.4663], ["Ga", 0.4869, 0.9879, 0.4693], ["Ga", 0.78, 0.2871, 0.4614], ["Ga", 0.5093, 0.507, 0.4605], ["Ga", 0.724, 0.7418, 0.4803], ["As", 0.1242, 0.3786, 0.4154], ["As", 0.3782, 0.1238, 0.4191], ["As", 0.1261, 0.8926, 0.4186], ["As", 0.3665, 0.6276, 0.4202], ["As", 0.6351, 0.3859, 0.4143], ["As", 0.8758, 0.1327, 0.418], ["As", 0.6286, 0.8789, 0.4221], ["As", 0.8575, 0.6488, 0.4144], ["Ga", 0.9996, 0.2498, 0.3693], ["Ga", 0.252, 0.9987, 0.37], ["Ga", 0.0072, 0.7597, 0.3723], ["Ga", 0.2537, 0.5039, 0.3701], ["Ga", 0.5048, 0.2545, 0.3718], ["Ga", 0.7498, 0.0012, 0.3723], ["Ga", 0.5004, 0.7512, 0.3737], ["Ga", 0.7553, 0.5085, 0.3681], ["As", 0.125, 0.125, 0.3241], ["As", 0.375, 0.375, 0.3241], ["As", 0.125, 0.625, 0.3241], ["As", 0.375, 0.875, 0.3241], ["As", 0.625, 0.125, 0.3241], ["As", 0.875, 0.375, 0.3241], ["As", 0.625, 0.625, 0.3241], ["As", 0.875, 0.875, 0.3241], ["Ga", 0.0, 0.0, 0.2778], ["Ga", 0.25, 0.25, 0.2778], ["Ga", 0.0, 0.5, 0.2778], ["Ga", 0.25, 0.75, 0.2778], ["Ga", 0.5, 0.0, 0.2778], ["Ga", 0.75, 0.25, 0.2778], ["Ga", 0.5, 0.5, 0.2778], ["Ga", 0.75, 0.75, 0.2778], ["As", 0.125, 0.375, 0.2315], ["As", 0.375, 0.125, 0.2315], ["As", 0.125, 0.875, 0.2315], ["As", 0.375, 0.625, 0.2315], ["As", 0.625, 0.375, 0.2315], ["As", 0.875, 0.125, 0.2315], ["As", 0.625, 0.875, 0.2315], ["As", 0.875, 0.625, 0.2315], ["Ga", 0.0, 0.25, 0.1852], ["Ga", 0.25, 0.0, 0.1852], ["Ga", 0.0, 0.75, 0.1852], ["Ga", 0.25, 0.5, 0.1852], ["Ga", 0.5, 0.25, 0.1852], ["Ga", 0.75, 0.0, 0.1852], ["Ga", 0.5, 0.75, 0.1852], ["Ga", 0.75, 0.5, 0.1852], ["As", 0.125, 0.125, 0.1389], ["As", 0.375, 0.375, 0.1389], ["As", 0.125, 0.625, 0.1389], ["As", 0.375, 0.875, 0.1389], ["As", 0.625, 0.125, 0.1389], ["As", 0.875, 0.375, 0.1389], ["As", 0.625, 0.625, 0.1389], ["As", 0.875, 0.875, 0.1389], ["Ga", 0.0034, 0.9997, 0.0925], ["Ga", 0.2511, 0.2505, 0.0917], ["Ga", 0.9987, 0.4974, 0.0932], ["Ga", 0.2516, 0.7439, 0.0918], ["Ga", 0.5007, 0.0024, 0.0943], ["Ga", 0.7493, 0.249, 0.0893], ["Ga", 0.4987, 0.4919, 0.089], ["Ga", 0.7546, 0.7449, 0.0952], ["As", 0.1212, 0.3756, 0.0467], ["As", 0.3769, 0.119, 0.0468], ["As", 0.1217, 0.8678, 0.0454], ["As", 0.3584, 0.6074, 0.0427], ["As", 0.6263, 0.3718, 0.0375], ["As", 0.8801, 0.1187, 0.0427], ["As", 0.6262, 0.8705, 0.0511], ["As", 0.8688, 0.6188, 0.048], ["Ga", 0.0059, 0.252, 0.9982], ["Ga", 0.279, 0.9598, 0.0057], ["Ga", 0.988, 0.7458, 0.0014], ["Ga", 0.1929, 0.5213, 0.9933], ["Ga", 0.4947, 0.238, 0.9951], ["Ga", 0.793, 0.9427, 0.0106], ["Ga", 0.5032, 0.7332, 0.0102], ["Ga", 0.7253, 0.5361, 0.9956], ["O", 0.0644, 0.9195, 0.9265], ["O", 0.9123, 0.3446, 0.9649], ["O", 0.0397, 0.6539, 0.7105], ["O", 0.1927, 0.9585, 0.8558], ["O", 0.4257, 0.2337, 0.5829], ["O", 0.4339, 0.3815, 0.7989], ["O", 0.6608, 0.2917, 0.8329], ["Hf", 0.7238, 0.0307, 0.535], ["O", 0.6948, 0.8171, 0.8352], ["O", 0.6126, 0.501, 0.6538], ["O", 0.4273, 0.0125, 0.7984], ["Hf", 0.7278, 0.2589, 0.7719], ["Hf", 0.4837, 0.7309, 0.5312], ["O", 0.4456, 0.3903, 0.7019], ["O", 0.477, 0.3798, 0.497], ["O", 0.9492, 0.8772, 0.489], ["Hf", 0.2613, 0.1946, 0.6038], ["O", 0.177, 0.7638, 0.5184], ["O", 0.5639, 0.1205, 0.9554], ["Hf", 0.338, 0.3128, 0.7545], ["O", 0.0075, 0.0503, 0.6118], ["Hf", 0.9837, 0.8915, 0.6328], ["Hf", 0.2324, 0.6834, 0.5779], ["O", 0.8764, 0.4583, 0.6735], ["O", 0.9278, 0.9384, 0.846], ["O", 0.8771, 0.4094, 0.4832], ["Hf", 0.0087, 0.5801, 0.6467], ["O", 0.5852, 0.6413, 0.4868], ["Hf", 0.7189, 0.8416, 0.7033], ["Hf", 0.503, 0.6567, 0.6312], ["O", 0.4867, 0.5942, 0.7715], ["O", 0.0395, 0.5777, 0.5798], ["O", 0.1021, 0.1742, 0.699], ["O", 0.0417, 0.764, 0.8021], ["O", 0.0935, 0.42, 0.6672], ["O", 0.5984, 0.6614, 0.5758], ["Hf", 0.491, 0.3531, 0.6334], ["La", 0.2806, 0.5746, 0.8211], ["Hf", 0.9785, 0.2925, 0.6973], ["Hf", 0.1041, 0.7978, 0.7428], ["Hf", 0.5714, 0.5148, 0.7198], ["O", 0.1927, 0.4468, 0.9398], ["O", 0.5831, 0.8658, 0.7498], ["O", 0.249, 0.1831, 0.8766], ["O", 0.8955, 0.0863, 0.5248], ["Hf", 0.2611, 0.0686, 0.8141], ["O", 0.8535, 0.8252, 0.7487], ["Hf", 0.5369, 0.4161, 0.8549], ["Hf", 0.5482, 0.2641, 0.5334], ["O", 0.1401, 0.4331, 0.8424], ["Hf", 0.5449, 0.9235, 0.843], ["O", 0.3841, 0.3074, 0.9625], ["O", 0.8231, 0.1995, 0.7163], ["O", 0.1784, 0.9755, 0.7648], ["O", 0.8031, 0.631, 0.8075], ["O", 0.2464, 0.4542, 0.7389], ["Hf", 0.7632, 0.7239, 0.5944], ["La", 0.0362, 0.5422, 0.9029], ["Hf", 0.625, 0.6728, 0.8031], ["O", 0.9171, 0.3877, 0.8643], ["O", 0.56, 0.856, 0.9071], ["O", 0.7849, 0.1784, 0.9068], ["O", 0.8778, 0.8523, 0.5768], ["O", 0.9222, 0.7251, 0.8793], ["O", 0.1226, 0.1203, 0.4893], ["Hf", 0.9566, 0.184, 0.5763], ["O", 0.3987, 0.5088, 0.6234], ["Hf", 0.0762, 0.8277, 0.873], ["O", 0.3523, 0.6234, 0.5316], ["O", 0.8098, 0.5498, 0.5973], ["O", 0.2929, 0.0151, 0.9477], ["Hf", 0.9983, 0.7649, 0.5314], ["O", 0.0811, 0.6347, 0.9737], ["Hf", 0.2627, 0.475, 0.6735], ["O", 0.3688, 0.9142, 0.7124], ["O", 0.874, 0.1932, 0.8037], ["Hf", 0.2147, 0.0383, 0.7001], ["Hf", 0.6016, 0.1785, 0.8885], ["Hf", 0.1445, 0.0758, 0.9139], ["O", 0.1934, 0.6154, 0.641], ["O", 0.7077, 0.2166, 0.5091], ["O", 0.1715, 0.681, 0.8742], ["O", 0.8353, 0.951, 0.6687], ["O", 0.5899, 0.1715, 0.7553], ["O", 0.4636, 0.0446, 0.8812], ["Hf", 0.7645, 0.3879, 0.6237], ["Hf", 0.8678, 0.7962, 0.8131], ["O", 0.4561, 0.2681, 0.8764], ["La", 0.726, 0.7174, 0.9136], ["O", 0.4483, 0.6579, 0.6943], ["O", 0.354, 0.1456, 0.7262], ["O", 0.6434, 0.2648, 0.6549], ["O", 0.0214, 0.592, 0.4985], ["Hf", 0.3076, 0.3347, 0.9074], ["O", 0.8708, 0.3488, 0.57], ["O", 0.893, 0.7214, 0.646], ["O", 0.0246, 0.161, 0.8664], ["O", 0.7968, 0.5338, 0.9389], ["O", 0.7314, 0.0858, 0.594], ["O", 0.0988, 0.8018, 0.5918], ["O", 0.5443, 0.0731, 0.5177], ["O", 0.8238, 0.6708, 0.5278], ["O", 0.3886, 0.759, 0.5964], ["O", 0.201, 0.2302, 0.7913], ["Hf", 0.4187, 0.7687, 0.7454], ["O", 0.6975, 0.4237, 0.7508], ["O", 0.4662, 0.7768, 0.8148], ["O", 0.4093, 0.8572, 0.9875], ["O", 0.9768, 0.3655, 0.7595], ["O", 0.6139, 0.3681, 0.5812], ["O", 0.6774, 0.0509, 0.8461], ["O", 0.267, 0.0546, 0.6381], ["O", 0.2546, 0.7223, 0.759], ["Hf", 0.4666, 0.9762, 0.9411], ["O", 0.3021, 0.3123, 0.6477], ["Hf", 0.9071, 0.507, 0.5408], ["Hf", 0.0371, 0.3022, 0.8212], ["Hf", 0.4978, 0.0349, 0.7347], ["O", 0.6169, 0.6538, 0.9777], ["O", 0.6129, 0.5798, 0.8567], ["O", 0.1041, 0.1745, 0.9623], ["Hf", 0.8603, 0.0954, 0.8555], ["La", 0.8788, 0.5555, 0.7456], ["O", 0.6319, 0.3575, 0.9123], ["O", 0.3808, 0.4811, 0.8782], ["O", 0.6849, 0.6579, 0.7308], ["O", 0.1172, 0.2471, 0.5743], ["O", 0.8557, 0.8283, 0.976], ["O", 0.4005, 0.8576, 0.4918], ["O", 0.6259, 0.0072, 0.6884], ["Hf", 0.7509, 0.1142, 0.6618], ["O", 0.6521, 0.7655, 0.6476], ["Hf", 0.8096, 0.3584, 0.9148], ["O", 0.668, 0.8548, 0.527], ["O", 0.0987, 0.8985, 0.6866], ["O", 0.8832, 0.2396, 0.6388]]}, "definitions": "The barrier for holes is the channel's valence edge less the insulator's, and that for electrons is the insulator's conduction edge less the channel's. By our own rule, the glass's valence edge passes over one filled level for every 20 anions, which in oxides usually puts it 0.2 to 0.7 eV under the highest, and with nitrogen can put it further. Its conduction edge passes over up to as many empty levels that are spread over fewer than ten atoms.", "run_times": ["r²SCAN and HSE06 on the channel's crystal in our DFT code (8 atoms): 46 s on 16 vCPUs (Intel Xeon).", "melt, quench and vibrations of the glass with PET-MAD, 6 runs (106 atoms): 1,339 to 1,938 s each on 4 vCPUs (AMD EPYC).", "r²SCAN relaxation of the glass in our DFT code, 6 runs (106 atoms): 173 to 441 s each on 16 vCPUs (AMD EPYC, Intel Xeon).", "levels of the glass in our DFT code, once with HSE06 and twice with dielectric-dependent PBE0, 6 runs (106 atoms): 516 to 2,639 s each on 16 vCPUs (AMD EPYC, Intel Xeon).", "melt and quench of the insulator on the channel with PET-MAD, 10 runs (224 atoms): 978 to 1,154 s each on 16 vCPUs (AMD EPYC, Intel Xeon).", "r²SCAN relaxation of the stack in our DFT code, 10 runs (224 atoms): 276 to 639 s each on 16 vCPUs (AMD EPYC, Intel Xeon)."]}